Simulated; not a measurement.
{"formula": "Ag7MgF12", "space_group": "R-3", "property": "electric field gradients and quadrupole couplings", "method": {"name": "r²SCAN", "program": "dft", "known_error": "In our tests on 74 crystals, none a known magnet or with a U, 83 quadrupole couplings lay typically 10% from the measured ones, but small ones can be far off, and in four salts with nearly degenerate d orbitals Fe's Mössbauer splittings were mostly 1.6 to 3 times too large."}, "notes": ["The gradients are for atoms at rest. Vzz is the tensor's principal value of largest size. A coupling is the size of eQVzz/h, for the isotope's tabulated quadrupole moment Q (Stone, IAEA, INDC(NDS)-0833, 2021). A site's number counts its element's sites in the structure's order.", "The gradients are those of the magnetic state, whose order, uneven filling of the orbitals or slight distortion can give a site a gradient or an asymmetry that the structure's symmetry forbids. Where it makes a site's atoms differ, the largest is given. An NQR line leaves out the hyperfine field of that order, which would split it.", "The remaining notes are on the crystal's structure and ground state.", "Without a U, r²SCAN can turn an insulating oxide or halide with moments into a metal.", "r²SCAN can give a metal moments that are too large, or that the real one lacks, and can choose the wrong order."], "caution": "Some of these results are doubtful; see the notes after them.", "structure": {"cell": {"a": 15.442, "c": 5.908}, "sites": [["Ag", "3a", 0, 0, 0], ["Ag", "18f", 0.0766, 0.2457, 0.5075], ["Mg", "3b", 0, 0, 0.5], ["F", "18f", 0.0466, 0.6032, 0.0177], ["F", "18f", 0.0463, 0.9265, 0.6949]], "relaxed_in": "r²SCAN", "starting_structure": "a calculated one from the Alexandria database"}, "values": {"sites": {"Ag1": {"Vzz_1e21_V_per_m2": -3.32, "asymmetry": 0.0}, "Ag2": {"Vzz_1e21_V_per_m2": 2.43, "asymmetry": 0.65}, "Mg": {"Vzz_1e21_V_per_m2": 0.1, "asymmetry": 0.0, "Vzz_axis": "along c", "isotope": "25Mg", "quadrupole_coupling_size_MHz": 0.478, "highest_NQR_line_MHz": 0.143}, "F1": {"Vzz_1e21_V_per_m2": -10.2, "asymmetry": 0.93}, "F2": {"Vzz_1e21_V_per_m2": 7.05, "asymmetry": 0.15}}}, "ground_state": {"method": "r²SCAN", "program": "dft", "energy_above_hull_meV_per_atom": 103, "magnetic_order": "ferromagnetic", "kind_of_order_is_decided_in_this_method": false}, "notes_on_the_results": {"notes": ["At Ag1, Ag2, F1 and F2, a coarser mesh of k-points may change the gradient by up to a quarter, or by 0.04 × 10²¹ V/m² where it is small.", "Where the asymmetry is near 1, Vzz's sign and axis say little.", "The remaining notes are on the crystal's structure and ground state.", "The magnetic order is undecided, since the lowest states are too close to rank with confidence.", "The ground state's Fermi level lies about 0.6 eV below a gap of about 1.5 eV, with 3 holes between them for every 20 atoms."]}, "run_times": {"this_property": ["r²SCAN single point with electric field gradients, 2 runs (20 atoms, spin-polarised): 41 s (250 k-points) and 74 s (625 k-points) on 16 vCPUs (AMD EPYC)."]}}